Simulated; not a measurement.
{"molecule": "phenol", "what": "The cross section and rate for the ionisation of phenol by electrons, with its polarisability, in the gas", "formula": "C6H6O", "smiles": "Oc1ccccc1", "about": "Each species is calculated as one molecule in vacuum, in its lowest form found. Molecules are chosen to fill series, and some have never been made.", "series": ["The ions of the benzenes PhX, in the gas", "The ions of the hydroxyl compounds ROH, in the gas"], "method": {"structure": "The lowest form found of the neutral, a singlet, from starts that the learned potential OrbMol-v2 proposed. It was relaxed in ωB97X-D3(BJ), in PySCF.", "cross_section": "The binary-encounter-Bethe (BEB) model of Kim and Rudd (Phys. Rev. A 50, 3954), a formula with no fitted constant, on the binding and kinetic energies of Hartree–Fock orbitals from PySCF 2.15.1. Those are in def2-TZVP. The level with the largest share (98%) of the orbital that ωB97X-D3(BJ)'s ion lacks is moved to ωB97M-V's vertical ionisation energy, as is any that lies above that, and the others keep Hartree–Fock's energies, which are often too deep. The rates depend strongly on those levels, so they're rougher than the peak. It's the total over all the ions that a collision gives, but leaves out excitation followed by autoionisation. Orbitals of like energies are listed together.", "on_G₀W₀'s_levels": "The same sum, on ωB97X-D3(BJ)'s orbitals in that basis, with their binding energies from PySCF's G₀W₀ (density-fitted, by analytic continuation), and with no level moved. Each estimates a band of the photoelectron spectrum, without spin–orbit coupling, though beyond about 20 eV a real band often breaks up into satellites. Levels that DFT puts deeper than 40 eV only keep DFT's energies, and are marked so. A level's make-up is Löwdin's, in the free atoms' orbitals.", "dipole_and_polarisability": "ωB97M-V without its VV10 term, in PySCF, with all electrons in x2c-TZVPPall and diffuse functions. The polarisability is the electronic part alone, from the dipole in small static fields."}, "checks_against_measurements": ["On 13 measured peak cross sections of main-group molecules (etchants, CO2 and halides of Si, Ga, Ge and Sn), BEB on Hartree–Fock's levels is off by a mean of 1.54 Å² (20.6%), and it misses the limits that were set beforehand (20% in values, 50% in their differences, and 85% of those with the right sign). Its mean signed error is -9.8%, and its largest is 3.71 Å². Its differences between related molecules are 38% off, and 10 of the 11 that are clearly not zero have the right sign. On those 13, BEB on G₀W₀'s levels is off by 22.7%, and misses the limits too. On 7 more (alcohols, oxides of nitrogen and C2H2), which are too few to judge, the two are off by 12.5% and 20.6%, or 16.1% and 19.5% with a rough value for SiMe4.", "The rates, and the cross sections away from the peak, aren't checked.", "On 240 measured photoelectron bands up to 20 eV, of 50 small closed-shell molecules with no metal (matched in order), G₀W₀ is off by a mean of 0.24 eV (1.6%) and at most 1.0 eV, which passes the limit of 3% that was set beforehand. On 58 measured first bands of closed shells, many with heavy atoms, G₀W₀ is off by a mean of 0.15 eV (1.3%) and at most 0.5 eV, which passes the limit of 3% that was set beforehand. Radicals' aren't checked.", "On 16 measured polarisabilities (of hydrides, halides, three metallocenes and OsO4), ωB97M-V is off by a mean of 0.31 Å³ (3.6%), which passes the limit of 6% that was set beforehand, as do its trends. Its mean signed error is -2.2%, and its largest is 0.93 Å³. Its differences between related molecules are 11% off, and 23 of the 23 that are clearly not zero have the right sign."], "vertical_ionisation_energy_eV": {"ωB97M-V": 8.54, "PBE0-D3(BJ)": 8.49, "r²SCAN-D4": 8.41, "B2GP-PLYP-D3(BJ)": 8.62, "CCSD(T)": 8.7}, "Hartree–Fock_orbitals_[binding_eV,kinetic_eV,electrons]": [[8.6, 34.4, 2, "moved to the ionisation energy"], [9.3, 28.0, 2], [13.2, 32.4, 2], [13.4, 39.8, 2], [14.0, 39.5, 2], [15.5, 51.8, 2], [16.0, 33.0, 2], [16.1, 47.9, 2], [16.6, 36.7, 2], [17.7, 42.7, 2], [18.6, 34.7, 2], [19.9, 40.3, 2], [22.4, 43.2, 2], [23.0, 40.0, 2], [27.5, 44.0, 4], [31.2, 40.7, 2], [38.2, 69.2, 2], [306.1, 435.9, 12], [560.3, 794.4, 2]], "BEB_cross_section_Å²": {"10 eV": 0.384, "12 eV": 1.1, "15 eV": 2.27, "20 eV": 4.85, "30 eV": 9.11, "50 eV": 12.9, "70 eV": 13.9, "100 eV": 13.7, "200 eV": 11.0, "500 eV": 6.55, "1000 eV": 3.99}, "its_peak": {"eV": 78, "Å²": 13.9}, "BEB_rate_coefficient_for_Maxwellian_electrons_m³_per_s": {"kT = 2 eV": {"value": 5.3e-16, "with_the_methods'_highest_and_lowest_ionisation_energies": [5e-16, 5.6e-16]}, "kT = 3 eV": {"value": 3.4e-15, "with_the_methods'_highest_and_lowest_ionisation_energies": [3.3e-15, 3.6e-15]}, "kT = 5 eV": {"value": 1.9e-14, "with_the_methods'_highest_and_lowest_ionisation_energies": [1.9e-14, 2e-14]}, "kT = 10 eV": {"value": 9.5e-14, "with_the_methods'_highest_and_lowest_ionisation_energies": [9.4e-14, 9.6e-14]}}, "on_G₀W₀'s_levels": {"G₀W₀_levels_[binding_eV,kinetic_eV,electrons,make-up]": [[8.6, 39.9, 2, "79% C 2p"], [9.4, 30.0, 2, "98% C 2p"], [12.2, 40.6, 4, "62% C 2p, 22% O 2p"], [12.9, 41.0, 2, "66% C 2p, 24% H 1s"], [13.9, 53.6, 2, "44% O 2p, 37% C 2p"], [14.2, 39.5, 2, "56% C 2p, 41% O 2p"], [14.6, 33.4, 2, "71% C 2p, 25% H 1s"], [15.1, 37.1, 2, "64% C 2p, 24% H 1s"], [15.9, 42.7, 2, "58% C 2p"], [16.9, 36.4, 2, "50% C 2p, 24% H 1s"], [18.2, 38.8, 2, "46% C 2p, 24% O 2p"], [19.7, 43.7, 2, "45% C 2p, 28% C 2s"], [20.4, 41.6, 2, "44% C 2p, 24% C 2s"], [23.5, 45.0, 4, "56% C 2s, 27% C 2p"], [26.4, 41.4, 2, "67% C 2s, 20% C 2p"], [32.8, 69.5, 2, "61% O 2s"], [280.0, 435.4, 12, "99% C 1s", "DFT's"], [523.7, 793.8, 2, "100% O 1s", "DFT's"]], "BEB_cross_section_Å²": {"10 eV": 0.334, "12 eV": 0.996, "15 eV": 2.51, "20 eV": 5.71, "30 eV": 10.6, "50 eV": 14.8, "70 eV": 15.7, "100 eV": 15.4, "200 eV": 12.3, "500 eV": 7.26, "1000 eV": 4.42}, "its_peak": {"eV": 76, "Å²": 15.7}, "BEB_rate_coefficient_for_Maxwellian_electrons_m³_per_s": {"kT = 2 eV": 5.3e-16, "kT = 3 eV": 3.7e-15, "kT = 5 eV": 2.2e-14, "kT = 10 eV": 1.1e-13}, "agreement": "Its first level, at 8.59 eV, is 1% above ωB97M-V's vertical ionisation energy. Its peak is 13% above that on Hartree–Fock's levels, and its rate at kT = 3 eV is 7% above theirs."}, "in_ωB97M-V": {"dipole_moment_D": 1.28, "mean_polarisability_Å³": 11.2}, "atoms_in_ωB97X-D3(BJ)_Å": "O 0.000 0.000 0.000; C -1.279 0.479 0.104; C -2.244 -0.373 0.650; C -3.559 0.070 0.776; C -3.925 1.354 0.362; C -2.955 2.196 -0.182; C -1.633 1.766 -0.312; H 0.564 0.679 -0.388; H -1.946 -1.374 0.969; H -4.311 -0.600 1.205; H -4.958 1.695 0.463; H -3.225 3.204 -0.511; H -0.874 2.430 -0.739", "run_times": ["ωB97X-D3(BJ) relaxations of a neutral species, with its vibrations, and its single points in four functionals and with spin–orbit coupling, and its ions at that structure, its Hartree–Fock orbitals and its dipole in small fields, in PySCF (13 atoms): 283 s on 8 vCPUs (AMD EPYC).", "ωB97X-D3(BJ) single points of a neutral and its cation, with the neutral's Hartree–Fock orbitals and G0W0 levels, in PySCF (13 atoms): 57 s on 4 vCPUs (AMD EPYC)."]}